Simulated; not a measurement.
{"subject": "Segregation of P in place of Sc to the Σ5 (210)[001] symmetric tilt boundary of Al3Sc (L12)", "series": ["Guests in place of Sc at the Σ5 (210)[001] symmetric tilt boundary of Al3Sc (L12), in which the guest changes", "P in place of Sc at the grain boundaries of Al3Sc (L12), in which the boundary changes"], "method": "Plane-wave PAW r²SCAN, at a cutoff of 330 eV, with no spin–orbit coupling, zero-point energy or entropy. The periodic cell has 168 sites and one guest for every 1.12 nm² of the boundary, 9.1 Å from its images. Its size is fixed, and its second boundary, whose atoms are held, is 13.2 Å away. The learned potential PET-MAD proposed forms at the boundary from 23 starts. r²SCAN relaxed 2 of those forms, mostly the likeliest to be lowest. The perfect crystal, in a cell of 108 sites, was searched likewise. Throughout, the perfect crystal included, the guest replaces one Sc atom. It may prefer another sort of site, which isn't compared here. A guest beside a vacancy wasn't tried, and a large one may lie lower there. Relaxations ran to 0.015 eV/Å, looser than the program's default, on 3 k-points with a Gaussian smearing of 0.25 eV. Each energy is a single point on 18 k-points, at a smearing of 0.15 eV, with a search for lower electronic states, extrapolated to no smearing. In those the program solves a few k-points and interpolates to the rest, which isn't its default, and the search's trials take a coarser mesh. The other cells' meshes are about as dense. The other methods are such single points on r²SCAN's lowest structures, scaled to their own volume of Al3Sc: PBEsol (300 eV, lengths × 0.9961) and RPBE (300 eV, lengths × 1.0128). Neighbours are an element's atoms up to 1.25 times as far as its nearest. A Bader charge is left out where the program warned that the basins are ill-defined. A segregation energy is a form's energy less that of the guest's lowest form in the perfect crystal, so a negative one means that the boundary binds it. Whether the guest would dissolve or precipitate isn't tested.", "known_errors": "In our tests on 6 cases in conducting compounds, twice the area moved the lowest segregation energy by 0.03 eV on average (3% of the mean size, and at most 0.05 eV), and the change in the work of separation by 0.02 eV on average (2% of the mean size, and at most 0.03 eV). Harder searches on other potentials found a form over 0.05 eV lower, in the bulk or at the boundary, in 1 of 20 random cases, and on the faces in 1 of 20. The wider cells were of NiAl, RuAl and TiN, the searches were in those, ZrN and TaN, and neither had a silicide or an antisite.", "lab_check": "Too few measurements could be compared to pass or fail our segregation energies in conducting compounds. Against the only one, a loosely measured free energy in NiAl, r²SCAN bound the guest too strongly, by 438% of the measured size.", "clean_boundary": {"method": "r²SCAN", "crystal": "L12", "sigma": 5, "disorientation_deg": 36.87, "energy_J_m2": 0.9, "excess_volume_A": 0.41, "work_of_separation_J_m2": 2.28, "roomiest_hole_radius_A": 2.34, "roomiest_hole_radius_in_the_bulk_A": 2.04, "repeat_in_coincidence_cells": 1, "found_by": "A search of 1,721 trials on interatomic potentials, ranked by the learned PET-MAD, varied the grains' slide, the boundary's number of atoms and its repeat, at the crystal's composition. r²SCAN relaxed the lowest candidates, and this is the lowest of those that ended soundly, or the simplest that ties with it. Another form lies within 3% of its energy."}, "in_the_perfect_crystal": [{"form": "in place of Sc", "r²SCAN": {"site_without_the_guest": {"neighbours": "12 Al at a mean 2.89 Å", "Voronoi_volume_A3": 17.1}, "guest_off_that_site_A": 1.06, "guest_to_neighbours_A": {"Al": [2.38, 2.38, 2.38, 2.38], "Sc": [2.99]}, "guest_Voronoi_volume_A3": 16.3, "largest_move_of_the_host_A": 0.13, "guest_Bader_charge_e": -2.54}}], "at_the_boundary": [{"form": "off its site, 1.2 Å from the plane, with one Sc site (the tightest) left empty 1.9 Å away", "such_places_per_nm2": 5.36, "r²SCAN": {"site_without_the_guest": {"neighbours": "11 Al at a mean 2.89 Å", "Voronoi_volume_A3": 18.4}, "guest_off_that_site_A": 1.88, "guest_to_neighbours_A": {"Al": [2.54, 2.54, 2.54, 2.54, 2.61, 2.62], "Sc": [2.75, 2.75]}, "guest_Voronoi_volume_A3": 16.5, "largest_move_of_the_host_A": 0.17, "guest_Bader_charge_e": -2.4, "segregation_energy_eV": -1.46}}, {"form": "off its site, 0.5 Å from the plane, with one Sc site (the roomiest) left empty 2.1 Å away", "such_places_per_nm2": 5.36, "r²SCAN": {"site_without_the_guest": {"neighbours": "13 Al at a mean 3.08 Å and 7 Sc at a mean 4.34 Å", "Voronoi_volume_A3": 20.7}, "guest_off_that_site_A": 2.11, "guest_to_neighbours_A": {"Al": [2.5, 2.5, 2.63, 2.63, 2.65, 3.04, 3.05], "Sc": [2.65, 2.78]}, "guest_Voronoi_volume_A3": 17.6, "largest_move_of_the_host_A": 0.31, "segregation_energy_eV": -1.17}}], "lowest_form": {"segregation_energy_eV": {"r²SCAN": -1.46, "PBEsol": -1.34, "RPBE": -1.21}, "agreement": "The methods agree on the sign. In r²SCAN, PBEsol and RPBE the boundary binds the guest. They span 0.25 eV, or 17% of the largest."}, "cohesion": {"method": "The cell is parted at the weakest cut that was found for the clean boundary (others may be as weak) by 13 Å of vacuum, with a dipole correction, and relaxed. The change in the work of separation is the guest's energy on the faces less that in its lowest form at the boundary (Rice and Wang's measure), so a positive one strengthens it and a negative one embrittles it. This is ideal brittle parting, with no plasticity, and it matters only as far as the guest gathers there. r²SCAN relaxed 4 of the potential's forms on the faces.", "lab_check": "Too few measurements could be compared to pass or fail our changes to cohesion in conducting compounds. r²SCAN had the right sign for 0 of 2 guests that mechanical tests find to strengthen NiAl's boundaries, or for 2 of 2 with the guest left where the cut finds it. No other compound was checked.", "doubts": ["Some of these results are doubtful; see the notes after them."], "with_the_guest_in_its_lowest_form_on_or_just_under_either_face": {"form": "0.4 Å beneath the outermost plane of a face that ends in Al, though open to the vacuum, with one Sc site left empty 2.5 Å away", "r²SCAN": {"site_without_the_guest": {"neighbours": "11 Al at a mean 2.88 Å", "Voronoi_volume_A3": 18.4}, "guest_off_that_site_A": 2.46, "guest_to_neighbours_A": {"Al": [2.54, 2.54, 2.56, 2.56], "Sc": [2.7]}, "largest_move_of_the_host_A": 0.32, "guest_Bader_charge_e": -2.01, "change_in_work_function_eV": 0.14, "segregation_energy_eV": -2.2}, "change_in_work_of_separation_eV_per_guest": {"r²SCAN": -0.74, "PBEsol": -0.56, "RPBE": -0.69}, "at_this_coverage": {"r²SCAN": {"J_m2": -0.11, "percent_of_the_clean_work": -4.6}}, "agreement": "The methods agree on the sign. In r²SCAN, PBEsol and RPBE it lowers the work of this parting, which may not be the easiest. They span 0.18 eV, or 24% of the largest."}, "with_the_guest_left_where_that_cut_finds_it": "the same form", "notes_on_the_results": {"doubts": ["A form on the faces that relaxed about 0.3 eV lower isn't counted, since in it the guest or a host's atom moved to the other element's site."]}}, "structure": {"about": "The lowest form at the boundary, relaxed in r²SCAN, in Å, from the guest outwards. The boundary is normal to z.", "cell": [[12.26, 0.0, 0.0], [0.0, 9.138, 0.0], [0.0, 0.0, 26.415]], "atoms": "P 0.00 0.00 0.00; Al -2.00 -1.12 -1.08; Al 2.00 -1.12 -1.08; Al -1.94 1.64 -0.16; Al 1.94 1.64 -0.16; Al -2.10 -0.41 1.50; Al 2.11 -0.41 1.50; Sc 0.00 -2.72 0.35; Sc 0.00 1.75 2.12; Al 0.00 -2.02 -2.69; Al 0.00 -1.17 3.23; Al 0.00 3.50 -0.79; Al 2.00 -0.18 -3.58; Al -2.00 -0.18 -3.58; Al -1.98 2.50 -2.67; Al 1.99 2.50 -2.67; Al -2.04 -2.89 2.48; Al 2.04 -2.89 2.49; Sc -4.09 0.71 -1.75; Sc 4.10 0.71 -1.75; Al -2.03 0.66 4.09; Al 2.04 0.67 4.09; Al -2.00 -3.84 -1.65; Al 2.00 -3.84 -1.65; Al 1.99 4.13 1.00; Al -1.99 4.13 1.00; Al 0.00 1.59 -4.43; Sc -4.05 1.79 2.07; Sc 4.05 1.80 2.07; Sc -4.04 -2.76 0.34; Sc 4.05 -2.76 0.34; Al -2.03 3.34 3.48; Al 2.04 3.34 3.47; Al -4.09 -2.05 -2.61; Al 4.09 -2.05 -2.61; Al -4.10 -1.13 3.17; Al 4.11 -1.14 3.17; Al -4.06 3.45 -0.70; Al 4.07 3.45 -0.70; Sc 0.00 -1.13 -5.43; Al 0.00 2.46 5.06; Sc 0.00 4.36 -3.58; Al -2.03 -2.95 -4.45; Al 2.04 -2.95 -4.45; Sc 0.00 -3.91 4.20; Al -2.03 -2.07 5.11; Al 2.04 -2.07 5.11; Sc 0.00 -0.26 6.00; Al -4.08 1.62 -4.48; Al 4.08 1.62 -4.48; Al -6.13 -0.38 1.43; Al -6.13 -1.21 -1.03; Al -6.13 1.73 -0.04; Al -2.03 0.70 -6.34; Al 2.04 0.70 -6.33; Al -2.03 3.44 -5.38; Al 2.04 3.44 -5.38; Sc -4.09 -1.13 -5.39; Sc 4.09 -1.13 -5.39; Sc -4.06 4.36 -3.52; Sc 4.07 4.35 -3.51; Al -4.08 2.47 5.04; Al 4.09 2.47 5.04; Sc -4.09 -3.89 4.18; Sc 4.09 -3.89 4.19; Al -6.13 -0.20 -3.59; Al -6.13 2.55 -2.66; Al -6.13 -2.86 2.47; Sc -4.08 -0.25 5.97; Sc 4.09 -0.25 5.97; Al -2.04 1.58 6.88; Al 2.05 1.58 6.88; Al -6.12 0.69 4.08; Al 0.00 -3.88 -6.30; Al -6.13 -3.88 -1.63; Al 6.13 4.20 0.99; Al 0.00 -2.99 6.94; Sc 0.00 2.54 -7.25; Al -2.04 4.34 6.03; Al 2.05 4.34 6.03; Al -2.05 -2.06 -7.19; Al 2.05 -2.06 -7.19; Al -6.13 3.34 3.46; Al -6.13 -2.96 -4.41; Al 0.00 -0.19 -8.17; Al -2.04 -1.16 7.83; Al 2.05 -1.16 7.83; Al -6.13 -2.06 5.10; Al -4.09 -3.87 -6.28; Al 4.09 -3.88 -6.28; Sc 0.00 3.41 7.83; Al -4.09 -2.98 6.92; Al 4.09 -2.98 6.92; Sc -4.08 2.53 -7.23; Sc 4.08 2.53 -7.23; Al 0.00 0.67 8.73; Al -6.13 0.71 -6.33; Al -6.13 3.44 -5.38; Al -4.08 -0.20 -8.16; Al 4.09 -0.20 -8.16; Al -6.13 1.59 6.86; Al 2.05 4.35 -8.11; Al -2.04 4.35 -8.11; Sc -4.09 3.42 7.82; Sc 4.09 3.42 7.82; Al -2.04 1.60 -9.13; Al 2.05 1.61 -9.13; Sc 0.00 -2.96 -9.02; Al -6.13 4.34 6.02; Al -6.13 -2.06 -7.17; Al -4.09 0.68 8.72; Al 4.09 0.68 8.72; Al -2.04 -3.89 8.78; Al 2.05 -3.89 8.78; Sc 0.00 -2.05 9.69; Al -6.13 -1.15 7.82; Al -2.04 -1.07 -9.74; Al 2.05 -1.07 -9.74; Al -2.04 2.49 9.62; Al 2.05 2.49 9.62; Sc -4.09 -2.97 -9.02; Sc 4.10 -2.97 -9.02; Al 0.00 3.41 -10.06; Sc -4.08 -2.05 9.68; Sc 4.09 -2.05 9.68; Al -2.04 -0.24 10.55; Al 2.05 -0.24 10.55; Al -6.13 4.35 -8.10; Al -6.13 1.61 -9.12; Sc 0.00 0.48 -11.12; Al -4.08 3.41 -10.06; Al 4.09 3.41 -10.06; Al -6.13 -3.89 8.78; Al 0.00 4.35 10.60; Al -6.12 -1.07 -9.73; Sc 0.00 1.59 11.45; Al -2.04 -3.98 -10.73; Al 2.05 -3.98 -10.73; Al -6.13 2.49 9.61; Sc -4.08 0.48 -11.12; Sc 4.09 0.48 -11.12; Al -2.04 -2.98 11.57; Al 2.05 -2.98 11.57; Al -4.08 4.36 10.60; Al 4.09 4.36 10.60; Al -6.13 -0.24 10.54; Al -2.04 2.68 -11.77; Al 2.05 2.68 -11.77; Sc -4.08 1.59 11.45; Sc 4.09 1.59 11.45; Al -2.04 -1.89 -12.20; Al 2.05 -1.89 -12.20; Al 0.00 -1.16 12.50; Al -2.04 3.49 12.17; Al 2.05 3.49 12.17; Al -6.13 -3.98 -10.73; Al -4.08 -1.16 12.50; Al 4.09 -1.16 12.50; Al -2.04 0.58 13.17; Al 2.05 0.58 13.17; Al -6.13 -2.98 11.57; Sc 0.00 -4.09 -12.86; Al -6.13 2.68 -11.77; Al -6.13 -1.89 -12.20; Al -6.13 3.49 12.17; Sc -4.08 -4.09 -12.86; Sc 4.09 -4.09 -12.86; Al -6.13 0.58 13.17"}, "run_times": ["relaxations with the learned potential PET-MAD, which propose the guest's sites, 3 runs (108 to 168 atoms): 86 to 271 s each on 16 vCPUs (AMD EPYC, Intel Xeon).", "r²SCAN relaxation, 15 runs (108 to 168 atoms): 29 to 651 s each on 8 vCPUs (AMD EPYC).", "r²SCAN single point, with a search for lower electronic states, in the DFT code, 2 runs (108 atoms): 178 to 216 s each on 8 vCPUs (AMD EPYC).", "PBEsol stresses of the perfect crystal, for its lattice, in the DFT code (4 atoms): 5 s on 16 vCPUs (AMD EPYC).", "PBEsol single point, with a search for lower electronic states, in the DFT code, 2 runs (108 atoms): 68 to 84 s each on 8 vCPUs (AMD EPYC).", "RPBE stresses of the perfect crystal, for its lattice, in the DFT code (4 atoms): 5 s on 16 vCPUs (AMD EPYC).", "RPBE single point, with a search for lower electronic states, in the DFT code, 2 runs (108 atoms): 93 to 97 s each on 8 vCPUs (AMD EPYC).", "r²SCAN single point, with a search for lower electronic states, in the DFT code, 4 runs (168 atoms): 23 to 37 s each on one H200.", "r²SCAN single point, with a search for lower electronic states, in the DFT code (168 atoms): 30 s on one H100.", "PBEsol single point, with a search for lower electronic states, in the DFT code, 3 runs (168 atoms): 18 to 20 s each on one H200.", "RPBE single point, with a search for lower electronic states, in the DFT code, 3 runs (168 atoms): 20 to 21 s each on one H200.", "RPBE single point, with a search for lower electronic states, in the DFT code (168 atoms): 19 s on one H100.", "PBEsol single point, with a search for lower electronic states, in the DFT code (168 atoms): 21 s on one H100."]}